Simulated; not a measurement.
{"material": "amorphous Si₈₁La₁₉ oxynitride with 16% N", "family": "silicate glasses and oxynitrides", "design": {"base": "Si", "second": "La", "second_percent": 19, "third": null, "third_percent": 0, "fourth": null, "fourth_percent": 0, "nitrogen": 16}, "nominal_atomic_percent": {"La": 6.87, "N": 10.21, "O": 53.61, "Si": 29.31}, "method": "One cell of this glass, which learned potentials quenched from the melt and DFT then relaxed. One cell's values scatter about the glass's. Springs kept the hot anions from pairing. So fast a quench leaves more disorder than a real glass has, and the composition may really crystallise or unmix. VASP then calculated the cells in r²SCAN+rVV10 at one k-point, without spin. A cell counts as relaxed if no force is over 0.15 eV/Å. A learned potential proposes how the ions follow a strain or a field, and directions in which it slides are pinned. That can leave one cell's modulus a fifth too high. The moduli are Voigt's averages, an upper bound. Neighbours are counted within 1.32 times the cation's usual distance to its three nearest anions, and their means are over the cations. The mean bond length averages each kind of bond's median. The formation energy is from the elements' crystals and molecules, whose runs had their own cutoff and k-meshes, with no correction. The electrons' responses are plain r²SCAN's. The spectrum is of independent electrons on a finer mesh, with the empty bands raised by HSE06's shift. Tauc's line is fitted where α is 30,000 to 200,000 per cm, and no gap is given where it ends well below the cells' lowest transitions. The index is at 633 nm, from ε∞ in a finite field, with that spectrum's dispersion.", "check_against_measurements": {"summary": "Against measurements on dense films and bulk glasses of oxides and oxynitrides, this method's mean error, and its root-mean-square error in a change, were: density 1% low and 5% (45 cases); Young's modulus 18% low and 21% (29 cases); index 1% high and 3% (34 cases); dielectric constant κ 3% low and 37% (76 cases); Tauc gap 13% low and 23% (31 cases, and 1 with no value). Over amorphous materials of all sorts, they were 1% high and 2% for 50 bond lengths, and 1% high and 13% for 53 coordination numbers. No formation energy or thermal conductivity was compared.", "properties": {"density": {"bar": "met", "least_change_taken_as_resolved": "12%"}, "Young's modulus": {"bar": "missed, with an error in a change of 21% (23% among films), against a bar of 11% and 64% for predicting no change", "least_change_taken_as_resolved": "26%"}, "refractive index": {"bar": "missed, with an error in a change of 4.1% among films, against a bar of 3.5% and 19% for predicting no change", "least_change_taken_as_resolved": "7%"}, "dielectric constant κ": {"bar": "missed, with an error in a change of 37% (45% among films), against a bar of 15% and 90% for predicting no change", "least_change_taken_as_resolved": "57%"}, "Tauc gap": {"bar": "missed, with an error in a change of 23%, against a bar of 9% and 39% for predicting no change", "least_change_taken_as_resolved": "26%"}, "mean bond length": {"bar": "missed, with an error in a change of 2.7% among films, against a bar of 2% and 22% for predicting no change", "least_change_taken_as_resolved": "4%"}, "mean coordination number": {"bar": "missed, with an error in a change of 13% (15% among films), against a bar of 10% and 69% for predicting no change", "least_change_taken_as_resolved": "17%"}}}, "atoms_in_the_cell": {"La": 7, "N": 9, "O": 53, "Si": 28}, "density_g_per_cm3": 3.268, "youngs_modulus_gpa": 85.025, "mean_coordination": 4.543, "mean_bond_length_angstrom": 1.901, "formation_energy_ev_per_atom": -2.812, "static_dielectric_constant": 7.313, "refractive_index": 1.67, "tauc_gap_ev": 5.475, "bulk_modulus_gpa": 52.943, "shear_modulus_gpa": 34.498, "electronic_dielectric_constant": 2.743, "hse06_gap_between_levels_at_gamma_ev": 4.96, "failures": [], "structure_from_the_learned_potential": {"cubic_cell_side_angstrom": 11.14, "positions_angstrom": {"La": [[9.412, 4.018, 3.249], [8.489, 10.98, 10.27], [1.274, 10.945, 10.195], [1.891, 4.236, 1.356], [0.602, 6.126, 6.793], [5.606, 2.866, 6.18], [2.277, 3.087, 8.222]], "N": [[9.446, 5.305, 5.702], [10.986, 2.617, 1.804], [0.77, 9.952, 7.983], [4.734, 3.638, 3.928], [4.986, 7.074, 8.88], [6.019, 6.528, 1.867], [2.05, 3.012, 3.34], [3.919, 9.407, 7.675], [6.027, 3.798, 1.22]], "O": [[3.204, 9.912, 3.065], [7.952, 8.234, 1.747], [10.659, 7.497, 8.09], [9.191, 10.462, 1.12], [1.107, 0.377, 2.752], [10.323, 7.702, 5.139], [2.229, 10.544, 5.785], [0.844, 9.02, 3.605], [4.627, 9.556, 5.112], [8.083, 6.734, 3.941], [10.443, 1.134, 10.493], [2.823, 6.768, 7.986], [10.502, 9.417, 10.09], [5.539, 9.121, 2.424], [6.62, 9.671, 7.477], [0.802, 4.906, 9.032], [1.387, 2.686, 10.803], [3.064, 1.062, 8.972], [7.981, 7.693, 6.359], [9.128, 9.613, 7.926], [5.423, 10.974, 9.373], [7.36, 1.601, 11.088], [1.43, 6.832, 0.509], [9.399, 9.477, 3.497], [5.728, 1.618, 2.157], [7.639, 7.789, 8.999], [4.77, 2.035, 10.748], [2.674, 5.363, 4.647], [4.649, 6.198, 6.196], [7.338, 3.229, 3.657], [3.411, 10.913, 0.035], [0.605, 1.268, 6.801], [4.278, 4.386, 8.125], [11.057, 5.443, 1.935], [8.188, 5.494, 1.637], [2.668, 8.516, 9.987], [6.751, 5.772, 10.477], [1.6, 9.379, 1.125], [2.648, 7.89, 5.687], [5.22, 0.694, 6.861], [10.873, 2.136, 4.417], [9.456, 4.858, 8.34], [4.206, 7.414, 3.766], [10.213, 6.253, 10.615], [7.254, 4.129, 7.03], [10.419, 8.012, 1.524], [0.691, 3.783, 6.434], [3.216, 3.068, 5.974], [5.996, 8.33, 10.967], [10.091, 3.725, 10.638], [9.455, 2.762, 6.548], [3.763, 7.693, 1.075], [10.774, 10.351, 5.527]], "Si": [[10.935, 2.471, 0.1], [3.148, 3.662, 4.464], [3.579, 8.086, 8.702], [2.387, 8.135, 0.404], [5.291, 10.554, 7.788], [10.435, 4.954, 9.628], [6.044, 2.165, 0.621], [9.294, 9.125, 1.912], [6.667, 5.268, 0.874], [0.757, 1.959, 3.081], [7.844, 8.661, 7.635], [10.974, 2.496, 6.033], [3.584, 6.654, 5.039], [10.604, 9.034, 8.53], [7.592, 6.842, 2.433], [8.826, 4.277, 6.932], [0.81, 10.787, 6.578], [10.938, 6.65, 0.864], [4.173, 0.657, 10.108], [3.31, 9.386, 6.087], [4.431, 9.035, 3.595], [4.3, 5.928, 7.79], [6.377, 7.218, 9.814], [1.681, 10.022, 2.655], [8.907, 6.833, 5.354], [10.625, 9.164, 4.468], [5.905, 3.115, 2.879], [5.355, 7.972, 1.278]]}}, "structure_relaxed_by_dft": {"cubic_cell_side_angstrom": 11.156, "positions_angstrom": {"La": [[9.41, 4.036, 3.256], [8.523, 11.016, 10.265], [1.27, 10.943, 10.217], [1.915, 4.253, 1.394], [0.619, 6.125, 6.772], [5.667, 2.85, 6.104], [2.296, 3.084, 8.214]], "N": [[9.464, 5.305, 5.733], [10.979, 2.607, 1.827], [0.772, 9.964, 8.009], [4.696, 3.698, 3.877], [4.977, 7.099, 8.898], [6.035, 6.533, 1.854], [1.994, 3.046, 3.386], [3.926, 9.434, 7.679], [6.057, 3.803, 1.203]], "O": [[3.217, 9.922, 3.062], [7.96, 8.242, 1.777], [10.683, 7.494, 8.073], [9.188, 10.475, 1.114], [1.116, 0.383, 2.78], [10.344, 7.693, 5.122], [2.237, 10.583, 5.801], [0.857, 9.031, 3.612], [4.637, 9.575, 5.114], [8.122, 6.696, 3.934], [10.484, 1.151, 10.509], [2.82, 6.786, 7.981], [10.519, 9.402, 10.105], [5.559, 9.128, 2.431], [6.629, 9.675, 7.498], [0.8, 4.888, 9.004], [1.412, 2.71, 10.856], [3.054, 1.053, 8.998], [7.992, 7.72, 6.333], [9.146, 9.609, 7.936], [5.418, 10.981, 9.394], [7.367, 1.593, 11.092], [1.439, 6.849, 0.533], [9.423, 9.498, 3.501], [5.726, 1.641, 2.159], [7.649, 7.763, 8.977], [4.778, 2.028, 10.763], [2.657, 5.383, 4.698], [4.658, 6.216, 6.209], [7.307, 3.259, 3.688], [3.414, 10.918, 0.048], [0.587, 1.264, 6.824], [4.253, 4.408, 8.159], [11.06, 5.464, 1.962], [8.206, 5.494, 1.618], [2.655, 8.52, 9.993], [6.747, 5.782, 10.474], [1.601, 9.395, 1.133], [2.648, 7.918, 5.691], [5.271, 0.704, 6.882], [10.855, 2.124, 4.441], [9.432, 4.858, 8.389], [4.209, 7.42, 3.773], [10.258, 6.266, 10.629], [7.253, 4.14, 7.037], [10.424, 8.023, 1.531], [0.711, 3.778, 6.412], [3.265, 3.062, 5.973], [6.031, 8.341, 10.979], [10.133, 3.74, 10.667], [9.471, 2.772, 6.602], [3.782, 7.729, 1.06], [10.795, 10.34, 5.549]], "Si": [[10.97, 2.485, 0.124], [3.131, 3.683, 4.477], [3.572, 8.111, 8.702], [2.393, 8.157, 0.404], [5.302, 10.568, 7.805], [10.463, 4.965, 9.639], [6.054, 2.168, 0.615], [9.299, 9.142, 1.917], [6.686, 5.277, 0.853], [0.732, 1.961, 3.105], [7.859, 8.664, 7.634], [10.98, 2.495, 6.052], [3.586, 6.675, 5.058], [10.628, 9.027, 8.538], [7.604, 6.836, 2.433], [8.834, 4.291, 6.966], [0.811, 10.795, 6.599], [10.96, 6.665, 0.875], [4.172, 0.651, 10.133], [3.315, 9.414, 6.09], [4.443, 9.047, 3.596], [4.304, 5.946, 7.806], [6.384, 7.23, 9.815], [1.689, 10.04, 2.662], [8.928, 6.833, 5.357], [10.649, 9.169, 4.469], [5.888, 3.152, 2.865], [5.377, 7.987, 1.274]]}}, "run_times": ["melt and quench on the learned potential PET-MAD-S 1.6 (with VASP's single points, to correct its pressure), 6 runs (97 to 102 atoms): 3,590 to 5,807 s each on 4 vCPUs (Intel Xeon).", "r²SCAN+rVV10 relaxation in VASP, 6 runs (97 to 102 atoms): 277 to 2,069 s each on 16 vCPUs (AMD EPYC, Intel Xeon).", "r²SCAN response to a field in VASP, 4 runs (97 to 102 atoms): 1,862 to 2,628 s each on 16 vCPUs (AMD EPYC, Intel Xeon).", "r²SCAN+rVV10 force constants in VASP, 4 runs (97 to 102 atoms): 566 to 1,679 s each on 16 vCPUs (AMD EPYC, Intel Xeon).", "r²SCAN+rVV10 elastic constants in VASP, 6 runs (97 to 102 atoms): 748 to 1,309 s each on 16 vCPUs (AMD EPYC, Intel Xeon).", "HSE06 levels in VASP, 4 runs (97 to 102 atoms): 173 to 858 s each on 16 vCPUs (AMD EPYC).", "r²SCAN optical spectrum in VASP, 4 runs (97 to 102 atoms): 578 to 1,614 s each on 16 vCPUs (AMD EPYC, Intel Xeon).", "r²SCAN response to a field in VASP (again, by damped steps, as the Born charges had missed their sum rule), 2 runs (97 to 100 atoms): 2,984 to 4,920 s each on 16 vCPUs (AMD EPYC)."]}